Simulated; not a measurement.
{"formula": "SrRhIrGe2", "space_group": "I-4m2", "property": "band gap", "method": {"name": "HSE06, without phonons or spin–orbit coupling", "program": "dft", "known_error": "In our tests HSE06 closed several narrow gaps, of up to 0.3 eV, and an optical one of 0.75 eV. A zero can also be false where the real crystal has a lower symmetry."}, "values": {"band_gap_eV": 0.0, "band_gap_with_spin_orbit_eV": null}, "structure": {"cell": {"a": 4.194, "c": 10.834}, "sites": [["Sr", "2a", 0, 0, 0], ["Rh", "2c", 0, 0.5, 0.25], ["Ir", "2d", 0, 0.5, 0.75], ["Ge", "4e", 0, 0, 0.3675]], "relaxed_in": "r²SCAN", "starting_structure": "a calculated one from the Open Quantum Materials Database"}, "ground_state": {"method": "r²SCAN", "program": "dft", "energy_above_hull_meV_per_atom": 0, "band_gap_eV": 0.0, "band_gap_with_spin_orbit_eV": 0.0, "magnetic_order": "none"}, "notes_on_the_results": {"notes": ["HSE06 with spin–orbit coupling wasn't run, since so plain a metal would have no gap with it either."]}, "run_times": {"this_property": ["HSE06 single point with band energies (5 atoms, 147 k-points, bands at 7 k-points): 17 s on 16 vCPUs (AMD EPYC)."]}}